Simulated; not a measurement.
{"formula": "LiSr2Ge3", "space_group": "Fddd", "property": "orbital make-up of the electronic states", "method": {"name": "r²SCAN, with Löwdin's projections of the states", "program": "our DFT code", "known_error": "In our tests on 61 crystals, our DFT code and VASP agreed within 0.05 eV on a centre and 1 point on a share nine times in ten, but another choice of orbitals often changes a share by 10 to 60% of itself, and typically moves a centre by 0.1 eV, or by 0.3 for an early metal's d and 0.7 for a metal's p."}, "notes": ["Our DFT code projects the states on free atoms' orbitals, made orthogonal by Löwdin's method, and our own script averages over energy, so counts and shares are approximate.", "A shell's centre is the mean energy of the middle 80% of its filled states, over all its element's atoms, and its marks are the means around their 10% and 90% points. Its count includes its share of the bonds, so a formally empty shell has one too.", "Energies are from the Fermi level, and states are counted down to −17 eV. A shell may have gaps between its marks, so its centre is a mean and needn't be a level. Weight in a distant band can pull a mark far out, and the centre too.", "Densities of states are of both spins, and are converged to about 5%, except beside narrow peaks and in dips. Those at the Fermi level are averaged over about 0.1 eV, so beside a steep edge they take in its tail.", "The rest of the states lies in shells that aren't named, such as most elements' outer s, or in no orbital, as between the atoms. Most metals' empty p shells aren't projected on, so their neighbours' counts and shares take in part of that weight.", "The empty d shell of Sr is projected on for the shares, and not for the counts.", "The d shell of Sr is wide enough to take in part of the neighbours' states, so its weight at the Fermi level can be too high."], "caution": "The crystal's structure or ground state is in some doubt; see the notes after the results.", "structure": {"origin_choice": 2, "cell": {"a": 8.66, "b": 15.054, "c": 18.381}, "sites": [["Li", "16f", 0.125, 0.2922, 0.125], ["Sr", "16g", 0.125, 0.125, 0.0011], ["Sr", "16g", 0.125, 0.125, 0.5034], ["Ge", "16f", 0.125, 0.4588, 0.125], ["Ge", "32h", 0.1231, 0.292, 0.8776]], "relaxed_in": "r²SCAN", "starting_structure": "a calculated one from the Materials Project"}, "values": {"filled_shells": {"Ge 4s": {"electrons_per_atom": 1.5, "centre_eV": -8.46, "lower_mark_eV": -10.7, "upper_mark_eV": -4.6}, "Ge 4p": {"electrons_per_atom": 3.5, "centre_eV": -2.35, "lower_mark_eV": -6.1, "upper_mark_eV": -0.8}}, "states_at_the_fermi_level_per_eV_per_atom": 0.16, "mean_states_per_eV_per_atom_in_ranges_from_the_fermi_level": {"−1.5 to 0 eV": 0.34, "−0.3 to 0 eV": 0.2, "0 to 0.3 eV": 0.2, "0 to 1.5 eV": 0.32}, "shares_at_the_fermi_level_percent": {"Ge 4p": 53, "Sr 4d": 36, "Ge 4s": 1, "the rest": 10}, "states_at_the_fermi_level_per_eV_per_atom_of_its_element": {"Sr 4d": 0.17, "Ge 4s": 0.003, "Ge 4p": 0.17}}, "ground_state": {"method": "r²SCAN", "program": "our DFT code", "energy_above_hull_meV_per_atom": 0, "magnetic_order": "none"}, "notes_on_the_results": {"notes": ["Within 1.5 eV of the Fermi level the density of states, per eV and atom and averaged over about 0.1 eV, is highest (0.48) at −0.90 eV. Within 1.5 eV of the Fermi level it is lowest (0.14) at +0.05 eV.", "The remaining notes are on the crystal's structure and ground state.", "The ground state's bands, in r²SCAN, touch or overlap only slightly, and that functional can close a real gap."]}, "run_times": {"this_property": ["Our DFT code, r²SCAN single point with density of states, 2 runs (24 atoms, 5×5×5 k-mesh, 10×10×10 k-mesh for the density of states): 2.5 to 3.3 min each on 16 vCPUs (Intel Xeon).", "Of these, the runs added for the analysis of the shells (methods run: r²SCAN) used 39 vCPU-minutes.", "Of these, the runs added for the analysis of the Fermi level (methods run: r²SCAN) used 52 vCPU-minutes.", "A calculation may also rest on runs that weren't added for it."]}}